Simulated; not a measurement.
{"formula": "V2Ni8Pd", "space_group": "P-1", "property": "magnetic ground state among collinear orders", "method": {"name": "r²SCAN", "program": "dft", "known_error": "On metals of V to Ni other than oxides and halides in our tests, it told rightly whether a magnet has a net moment or is an antiferromagnet in 82 of 96, made strong magnets' net moments 14% too large on average, and gave moments to 13 of 22 that have no magnetic order. Its competing phases and elements may have used any of our builds. Put on one zero, their energies agreed within 0.13 meV per atom in nine of ten, but about one magnetic run in fifty ended in another state."}, "values": {"magnetic_order": "none", "kind_of_order_is_decided_in_this_method": true, "net_moment_μB_per_formula_unit": 0.0}, "structure": {"cell": {"a": 4.327, "b": 5.641, "c": 5.654, "alpha": 107.36, "beta": 105.23, "gamma": 98.19}, "sites": [["V", "2i", 0.1071, 0.7973, 0.3658], ["Ni", "2i", 0.192, 0.6316, 0.7267], ["Ni", "2i", 0.2751, 0.4599, 0.094], ["Ni", "2i", 0.3558, 0.2709, 0.4553], ["Ni", "2i", 0.4462, 0.0906, 0.8045], ["Pd", "1a", 0, 0, 0]], "relaxed_in": "r²SCAN", "starting_structure": "a calculated one from the Alexandria database"}, "ground_state": {"method": "r²SCAN", "program": "dft", "energy_above_hull_meV_per_atom": 77}, "notes_on_the_results": {"notes": ["No lower state came from starting with parallel or opposed spins."]}}